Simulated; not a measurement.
{"material": "amorphous Ta₀.₈Zr₀.₂O₂.₄ on Si", "family": "amorphous insulators on silicon, germanium and other cubic channels", "design": {"channel": "Si", "host": "Ta", "guest": "Zr", "share": 0.2, "nitrogen": 0}, "what": "one periodic stack of amorphous Ta₀.₈Zr₀.₂O₂.₄ and Si(001), with two interfaces", "formula": "Ta24Zr6O88Si88", "method": "A stack is periodic, with two abrupt interfaces on Si(001), and has no native oxide, interlayer, hydrogen or fixed charge. The insulator has just enough extra anions to take the electrons of the faces' cut bonds. The insulator was melted and quenched between the faces by the learned potential PET-MAD, with every mass set to 25 u, under restraints that keep the channel whole, its back bonds free of anions, the anions apart and the film unpolarised. Then r²SCAN relaxed it for up to about eight steps at one k-point, with the channel's inner planes held, and lined up the two sides by the potentials at their atoms. The insulator's edges are medians over 6 cells of the glass alone, which PET-MAD quenched and r²SCAN relaxed. They are from PBE0 with 1/ε∞ of exact exchange, in one snapshot of PET-MAD's zero-point and 300 K vibrations. The channel's edges are HSE06's at r²SCAN's lattice, with the valence edge raised as spin–orbit coupling raises r²SCAN's. The code is our DFT code, but for the channel's lattice and spin–orbit shift and the glass's ε∞, which are VASP's.", "check_against_measurements": {"summary": "This method failed its check, against internal photoemission from one group on 12 channels and photoemission from seven groups on silicon. Between channels, a change in the insulator's conduction edge over the channel's valence edge was 0.68 eV off (root mean square), where 0.5 was allowed and predicting no change gives 0.70. A change of insulator was 0.69 eV off for electrons, against 0.64, and 0.87 for holes, against 0.92. Without silica, both were about twice as far off as predicting no change. Against internal photoemission, the conduction edges of insulators other than silica lay 0.5 eV too low on silicon, on average, and 0.5 eV too high on germanium. Barriers for holes were 0.7 eV too high on average, and Al₂O₃'s and HfO₂'s on silicon 0.9 to 2.3 eV too high. Nine of the alloy channels weren't compared, SiGe among them. The channel's gap, which the barrier for electrons subtracts, is unchecked, as are the density, the permittivity and the bonds.", "properties": {}}, "caveats": ["The potential feels no long-range field, and it sets where the ions near the interface end up, and so the interface's dipole. Melting eight pairs again in r²SCAN moved their mean barriers by up to 0.7 eV, and the standard errors leave that out.", "A stack has a gap if r²SCAN gives it over 0.3 eV at its one k-point. The others are averaged in, and the mean is unsound if they are the majority.", "By our own rule, a cell is partly crystallised if its cations' strongest Bragg peak is over half a perfect crystal's. Glassy ones have 0.15 to 0.4 of it, and some lie between.", "The hybrid's gaps of these glasses can miss those of real films by about 2 eV either way. Silica's is 9.9 eV against a measured 8.9 (Afanas'ev and Stesmans, 2000)."], "against_photoemission": "This very pair wasn't compared. In the check's Ta₂O₅ on Si, the barrier for holes is 0.53 eV above one group's measured value. This design may miss by another amount.", "this_stack": {"electron_barrier_ev": 0.524, "hole_barrier_ev": 3.922, "r2scan_gap_at_one_k_point_ev": 0.928}, "mean_of_all_stacks": {"electron_barrier_ev": 0.73, "hole_barrier_ev": 3.716, "percent_with_a_gap": 100.0}, "partly_crystallised": false, "strongest_bragg_peak_of_the_cations": 0.306, "mean_atom_of_the_channel_faces": {"bonds_to_insulator_anions": 2.0, "bonds_to_insulator_cations": 0.0, "bonds_along_the_face": 0.0, "share_with_under_four_bonds": 0.0}, "largest_force_left_ev_angstrom": 0.122, "quench_ps": 13.8, "structure_from_learned_potential": {"lattice_angstrom": [[10.88, 0.0, 0.0], [0.0, 10.88, 0.0], [0.0, 0.0, 31.318]], "sites_fractional": [["Si", 0.014, 0.0057, 0.4313], ["Si", 0.2065, 0.2219, 0.4369], ["Si", 0.9803, 0.4865, 0.4316], ["Si", 0.2771, 0.7787, 0.4382], ["Si", 0.4714, 0.9981, 0.4402], ["Si", 0.7828, 0.2769, 0.432], ["Si", 0.5267, 0.4925, 0.436], ["Si", 0.711, 0.7185, 0.4375], ["Si", 0.1209, 0.3734, 0.3909], ["Si", 0.3663, 0.1296, 0.3934], ["Si", 0.1325, 0.8712, 0.3903], ["Si", 0.378, 0.6182, 0.3975], ["Si", 0.6357, 0.3738, 0.3872], ["Si", 0.8763, 0.1224, 0.3903], ["Si", 0.6152, 0.8783, 0.3966], ["Si", 0.8668, 0.6295, 0.3919], ["Si", 0.999, 0.2483, 0.3466], ["Si", 0.2509, 0.0017, 0.3472], ["Si", 0.9995, 0.7496, 0.3486], ["Si", 0.2519, 0.501, 0.35], ["Si", 0.4984, 0.2491, 0.3487], ["Si", 0.7451, 0.9964, 0.3496], ["Si", 0.4971, 0.7481, 0.3504], ["Si", 0.7529, 0.5038, 0.3455], ["Si", 0.125, 0.125, 0.304], ["Si", 0.375, 0.375, 0.304], ["Si", 0.125, 0.625, 0.304], ["Si", 0.375, 0.875, 0.304], ["Si", 0.625, 0.125, 0.304], ["Si", 0.875, 0.375, 0.304], ["Si", 0.625, 0.625, 0.304], ["Si", 0.875, 0.875, 0.304], ["Si", 0.0, 0.0, 0.2605], ["Si", 0.25, 0.25, 0.2605], ["Si", 0.0, 0.5, 0.2605], ["Si", 0.25, 0.75, 0.2605], ["Si", 0.5, 0.0, 0.2605], ["Si", 0.75, 0.25, 0.2605], ["Si", 0.5, 0.5, 0.2605], ["Si", 0.75, 0.75, 0.2605], ["Si", 0.125, 0.375, 0.2171], ["Si", 0.375, 0.125, 0.2171], ["Si", 0.125, 0.875, 0.2171], ["Si", 0.375, 0.625, 0.2171], ["Si", 0.625, 0.375, 0.2171], ["Si", 0.875, 0.125, 0.2171], ["Si", 0.625, 0.875, 0.2171], ["Si", 0.875, 0.625, 0.2171], ["Si", 0.0, 0.25, 0.1737], ["Si", 0.25, 0.0, 0.1737], ["Si", 0.0, 0.75, 0.1737], ["Si", 0.25, 0.5, 0.1737], ["Si", 0.5, 0.25, 0.1737], ["Si", 0.75, 0.0, 0.1737], ["Si", 0.5, 0.75, 0.1737], ["Si", 0.75, 0.5, 0.1737], ["Si", 0.125, 0.125, 0.1303], ["Si", 0.375, 0.375, 0.1303], ["Si", 0.125, 0.625, 0.1303], ["Si", 0.375, 0.875, 0.1303], ["Si", 0.625, 0.125, 0.1303], ["Si", 0.875, 0.375, 0.1303], ["Si", 0.625, 0.625, 0.1303], ["Si", 0.875, 0.875, 0.1303], ["Si", 0.0002, 0.0001, 0.0866], ["Si", 0.2516, 0.2498, 0.0851], ["Si", 0.9996, 0.4996, 0.0876], ["Si", 0.2482, 0.7527, 0.0887], ["Si", 0.4967, 0.0043, 0.0865], ["Si", 0.7501, 0.2514, 0.0861], ["Si", 0.5019, 0.4987, 0.0857], ["Si", 0.7505, 0.7487, 0.0864], ["Si", 0.1217, 0.3742, 0.0437], ["Si", 0.3773, 0.1301, 0.0393], ["Si", 0.1269, 0.8763, 0.0442], ["Si", 0.3718, 0.6283, 0.0465], ["Si", 0.6305, 0.3792, 0.0406], ["Si", 0.8766, 0.1236, 0.0432], ["Si", 0.6232, 0.8754, 0.0453], ["Si", 0.8794, 0.6261, 0.0436], ["Si", 0.9829, 0.2639, 0.999], ["Si", 0.2686, 0.9779, 0.9999], ["Si", 0.0215, 0.7349, 0.0007], ["Si", 0.2245, 0.5275, 0.005], ["Si", 0.5323, 0.2318, 0.9968], ["Si", 0.7312, 0.0147, 0.0025], ["Si", 0.4758, 0.7719, 0.004], ["Si", 0.7841, 0.4814, 0.9985], ["O", 0.6371, 0.3069, 0.736], ["Zr", 0.5666, 0.2454, 0.5083], ["Zr", 0.3187, 0.4376, 0.9037], ["O", 0.8578, 0.0633, 0.6261], ["Ta", 0.2479, 0.1853, 0.7264], ["O", 0.0172, 0.0343, 0.7992], ["O", 0.9712, 0.9548, 0.6942], ["O", 0.728, 0.3526, 0.9049], ["O", 0.8721, 0.2947, 0.7898], ["O", 0.3886, 0.3491, 0.6484], ["O", 0.1113, 0.1103, 0.4482], ["Ta", 0.8955, 0.1461, 0.7604], ["O", 0.4645, 0.378, 0.8721], ["O", 0.2717, 0.254, 0.9192], ["O", 0.2937, 0.5666, 0.6587], ["Ta", 0.9032, 0.8769, 0.8089], ["Ta", 0.5316, 0.3262, 0.6854], ["O", 0.2704, 0.5187, 0.5204], ["O", 0.5056, 0.0829, 0.4813], ["O", 0.6388, 0.2742, 0.6437], ["O", 0.0297, 0.7743, 0.6354], ["O", 0.4951, 0.3891, 0.4722], ["O", 0.5107, 0.2829, 0.9486], ["O", 0.7667, 0.4975, 0.8297], ["O", 0.0722, 0.2088, 0.8611], ["Ta", 0.8029, 0.5147, 0.8916], ["O", 0.0818, 0.5409, 0.7876], ["O", 0.0331, 0.2061, 0.954], ["O", 0.9995, 0.7589, 0.5339], ["O", 0.0233, 0.5082, 0.5526], ["O", 0.9659, 0.7981, 0.9577], ["O", 0.495, 0.9939, 0.8094], ["O", 0.3767, 0.885, 0.4525], ["Ta", 0.154, 0.1435, 0.9141], ["O", 0.0605, 0.7896, 0.8215], ["O", 0.2005, 0.6786, 0.5765], ["O", 0.2287, 0.2729, 0.486], ["O", 0.3731, 0.8737, 0.9895], ["O", 0.7688, 0.8393, 0.5725], ["O", 0.0438, 0.3016, 0.6463], ["Ta", 0.2742, 0.3568, 0.5359], ["O", 0.4548, 0.9281, 0.7109], ["O", 0.1116, 0.7062, 0.7081], ["Ta", 0.5015, 0.711, 0.9003], ["Ta", 0.9586, 0.7898, 0.6902], ["O", 0.8409, 0.0255, 0.5369], ["O", 0.8391, 0.1701, 0.7059], ["O", 0.9086, 0.9312, 0.8709], ["O", 0.8586, 0.6824, 0.8933], ["O", 0.5079, 0.7672, 0.8329], ["O", 0.5537, 0.7331, 0.6631], ["O", 0.0523, 0.17, 0.7339], ["O", 0.7571, 0.7735, 0.4836], ["O", 0.3631, 0.6207, 0.8975], ["O", 0.7607, 0.5443, 0.9527], ["O", 0.1913, 0.2597, 0.792], ["Ta", 0.472, 0.8748, 0.6549], ["O", 0.7727, 0.7729, 0.8148], ["O", 0.4281, 0.8825, 0.8987], ["O", 0.8952, 0.2803, 0.5734], ["O", 0.2122, 0.7372, 0.4826], ["Ta", 0.7425, 0.0072, 0.5882], ["O", 0.2784, 0.758, 0.7752], ["Ta", 0.1685, 0.1009, 0.8161], ["Zr", 0.9938, 0.1334, 0.6695], ["O", 0.4169, 0.2142, 0.716], ["O", 0.6695, 0.8489, 0.8922], ["O", 0.0454, 0.5559, 0.4713], ["O", 0.568, 0.4981, 0.6881], ["O", 0.5323, 0.714, 0.9599], ["O", 0.8845, 0.3797, 0.4476], ["O", 0.6185, 0.606, 0.4516], ["Ta", 0.73, 0.315, 0.5904], ["O", 0.9521, 0.9304, 0.4704], ["O", 0.1235, 0.6294, 0.9879], ["O", 0.6396, 0.2587, 0.8297], ["O", 0.7329, 0.5559, 0.7518], ["O", 0.8806, 0.369, 0.9886], ["O", 0.5821, 0.9663, 0.6208], ["Ta", 0.2238, 0.4068, 0.6525], ["O", 0.2937, 0.4663, 0.9656], ["O", 0.565, 0.7295, 0.7513], ["O", 0.9505, 0.7832, 0.7551], ["O", 0.1924, 0.4474, 0.8609], ["Ta", 0.8429, 0.8423, 0.9155], ["O", 0.2304, 0.0388, 0.8674], ["Zr", 0.4294, 0.8614, 0.7713], ["O", 0.6236, 0.602, 0.8792], ["Ta", 0.5466, 0.95, 0.8648], ["O", 0.2108, 0.3548, 0.7092], ["O", 0.8207, 0.4539, 0.6191], ["O", 0.6515, 0.3907, 0.5479], ["Ta", 0.5856, 0.2738, 0.8909], ["O", 0.4198, 0.2892, 0.55], ["Ta", 0.6831, 0.3749, 0.7892], ["Zr", 0.6378, 0.6396, 0.8107], ["O", 0.083, 0.5298, 0.6376], ["O", 0.8042, 0.0048, 0.7807], ["O", 0.2701, 0.0418, 0.7695], ["Ta", 0.1132, 0.7013, 0.7727], ["O", 0.6598, 0.1571, 0.5667], ["O", 0.7185, 0.2295, 0.4749], ["O", 0.1903, 0.353, 0.5891], ["O", 0.5806, 0.0971, 0.8921], ["Ta", 0.9809, 0.4167, 0.6004], ["Ta", 0.1207, 0.6328, 0.52], ["Ta", 0.1872, 0.6912, 0.6338], ["O", 0.1952, 0.1124, 0.6765], ["Ta", 0.653, 0.6393, 0.7079], ["O", 0.9526, 0.4432, 0.8788], ["Ta", 0.8672, 0.8597, 0.5189], ["Zr", 0.0578, 0.3881, 0.8286], ["O", 0.7969, 0.7205, 0.6856], ["O", 0.6315, 0.1203, 0.9899], ["O", 0.5491, 0.4799, 0.796], ["O", 0.7808, 0.9531, 0.9587], ["O", 0.2053, 0.0219, 0.9553], ["O", 0.3118, 0.8232, 0.6396]]}, "structure_after_r2scan": {"lattice_angstrom": [[10.88, 0.0, 0.0], [0.0, 10.88, 0.0], [0.0, 0.0, 31.318]], "sites_fractional": [["Si", 0.0161, 0.0056, 0.4294], ["Si", 0.2078, 0.2214, 0.4348], ["Si", 0.98, 0.4855, 0.4296], ["Si", 0.2789, 0.7784, 0.4361], ["Si", 0.4719, 0.9969, 0.4378], ["Si", 0.7835, 0.2769, 0.4303], ["Si", 0.5271, 0.4931, 0.4335], ["Si", 0.7108, 0.7179, 0.4346], ["Si", 0.122, 0.3735, 0.3902], ["Si", 0.367, 0.13, 0.3924], ["Si", 0.1332, 0.8701, 0.3895], ["Si", 0.3772, 0.6175, 0.3968], ["Si", 0.6363, 0.373, 0.3862], ["Si", 0.8758, 0.1212, 0.39], ["Si", 0.6161, 0.8785, 0.3955], ["Si", 0.8677, 0.6299, 0.3911], ["Si", 0.9988, 0.2478, 0.3464], ["Si", 0.251, 0.0018, 0.3465], ["Si", 0.9999, 0.7496, 0.3478], ["Si", 0.2518, 0.5009, 0.3491], ["Si", 0.4988, 0.249, 0.3478], ["Si", 0.7456, 0.9962, 0.3488], ["Si", 0.497, 0.7478, 0.3498], ["Si", 0.7534, 0.5038, 0.3449], ["Si", 0.125, 0.125, 0.304], ["Si", 0.375, 0.375, 0.304], ["Si", 0.125, 0.625, 0.304], ["Si", 0.375, 0.875, 0.304], ["Si", 0.625, 0.125, 0.304], ["Si", 0.875, 0.375, 0.304], ["Si", 0.625, 0.625, 0.304], ["Si", 0.875, 0.875, 0.304], ["Si", 0.0, 0.0, 0.2605], ["Si", 0.25, 0.25, 0.2605], ["Si", 0.0, 0.5, 0.2605], ["Si", 0.25, 0.75, 0.2605], ["Si", 0.5, 0.0, 0.2605], ["Si", 0.75, 0.25, 0.2605], ["Si", 0.5, 0.5, 0.2605], ["Si", 0.75, 0.75, 0.2605], ["Si", 0.125, 0.375, 0.2171], ["Si", 0.375, 0.125, 0.2171], ["Si", 0.125, 0.875, 0.2171], ["Si", 0.375, 0.625, 0.2171], ["Si", 0.625, 0.375, 0.2171], ["Si", 0.875, 0.125, 0.2171], ["Si", 0.625, 0.875, 0.2171], ["Si", 0.875, 0.625, 0.2171], ["Si", 0.0, 0.25, 0.1737], ["Si", 0.25, 0.0, 0.1737], ["Si", 0.0, 0.75, 0.1737], ["Si", 0.25, 0.5, 0.1737], ["Si", 0.5, 0.25, 0.1737], ["Si", 0.75, 0.0, 0.1737], ["Si", 0.5, 0.75, 0.1737], ["Si", 0.75, 0.5, 0.1737], ["Si", 0.125, 0.125, 0.1303], ["Si", 0.375, 0.375, 0.1303], ["Si", 0.125, 0.625, 0.1303], ["Si", 0.375, 0.875, 0.1303], ["Si", 0.625, 0.125, 0.1303], ["Si", 0.875, 0.375, 0.1303], ["Si", 0.625, 0.625, 0.1303], ["Si", 0.875, 0.875, 0.1303], ["Si", 0.0005, 0.9992, 0.0865], ["Si", 0.2518, 0.2493, 0.0852], ["Si", 0.9994, 0.4995, 0.0875], ["Si", 0.2487, 0.7523, 0.0887], ["Si", 0.4975, 0.0034, 0.0863], ["Si", 0.7506, 0.2502, 0.0862], ["Si", 0.5021, 0.4983, 0.0859], ["Si", 0.7509, 0.7486, 0.0863], ["Si", 0.1221, 0.3734, 0.0436], ["Si", 0.3772, 0.129, 0.0389], ["Si", 0.1265, 0.875, 0.0437], ["Si", 0.3723, 0.6272, 0.0463], ["Si", 0.63, 0.3781, 0.0406], ["Si", 0.8765, 0.122, 0.0428], ["Si", 0.6237, 0.8746, 0.0445], ["Si", 0.8789, 0.6259, 0.0427], ["Si", 0.9827, 0.2634, 0.9997], ["Si", 0.2705, 0.9749, 0.0003], ["Si", 0.024, 0.732, 0.0003], ["Si", 0.2243, 0.5271, 0.0056], ["Si", 0.5326, 0.2302, 0.9975], ["Si", 0.7302, 0.0153, 0.002], ["Si", 0.4754, 0.7709, 0.0043], ["Si", 0.7843, 0.4774, 0.9993], ["O", 0.635, 0.2986, 0.7359], ["Zr", 0.5657, 0.2448, 0.5053], ["Zr", 0.3216, 0.4304, 0.9061], ["O", 0.8614, 0.0595, 0.6233], ["Ta", 0.2452, 0.1818, 0.726], ["O", 0.0153, 0.0316, 0.7985], ["O", 0.9712, 0.95, 0.693], ["O", 0.7288, 0.3441, 0.9044], ["O", 0.8631, 0.2854, 0.7873], ["O", 0.3887, 0.3417, 0.6476], ["O", 0.1126, 0.1103, 0.4464], ["Ta", 0.8926, 0.138, 0.7585], ["O", 0.4651, 0.3741, 0.872], ["O", 0.2713, 0.2482, 0.9195], ["O", 0.2955, 0.5594, 0.6561], ["Ta", 0.9049, 0.8708, 0.8089], ["Ta", 0.532, 0.3197, 0.6848], ["O", 0.2712, 0.5165, 0.5189], ["O", 0.5067, 0.0823, 0.4791], ["O", 0.6386, 0.2706, 0.6425], ["O", 0.034, 0.7714, 0.6351], ["O", 0.4952, 0.3898, 0.4702], ["O", 0.5075, 0.2848, 0.9492], ["O", 0.7658, 0.4888, 0.8298], ["O", 0.0717, 0.2061, 0.8612], ["Ta", 0.7998, 0.5094, 0.8927], ["O", 0.085, 0.5373, 0.788], ["O", 0.0329, 0.2047, 0.9543], ["O", 0.0008, 0.7553, 0.5313], ["O", 0.0258, 0.5043, 0.5511], ["O", 0.968, 0.796, 0.9568], ["O", 0.4953, 0.9868, 0.8082], ["O", 0.3774, 0.8845, 0.4511], ["Ta", 0.1521, 0.1387, 0.9153], ["O", 0.0645, 0.7883, 0.8208], ["O", 0.2004, 0.6755, 0.5753], ["O", 0.2319, 0.2706, 0.4843], ["O", 0.3745, 0.872, 0.9879], ["O", 0.7733, 0.8363, 0.5711], ["O", 0.0433, 0.297, 0.645], ["Ta", 0.2757, 0.3544, 0.5342], ["O", 0.4595, 0.9195, 0.7103], ["O", 0.1151, 0.7013, 0.7078], ["Ta", 0.5004, 0.7056, 0.9006], ["Ta", 0.962, 0.7841, 0.6899], ["O", 0.8326, 0.0226, 0.5335], ["O", 0.8366, 0.1592, 0.7036], ["O", 0.9084, 0.9255, 0.8703], ["O", 0.8528, 0.6788, 0.8941], ["O", 0.5107, 0.7605, 0.832], ["O", 0.5592, 0.7262, 0.663], ["O", 0.0493, 0.1662, 0.7323], ["O", 0.7582, 0.7725, 0.481], ["O", 0.3645, 0.6131, 0.8973], ["O", 0.7557, 0.5373, 0.9528], ["O", 0.1866, 0.2585, 0.7915], ["Ta", 0.4762, 0.8673, 0.6542], ["O", 0.7777, 0.7621, 0.8138], ["O", 0.4226, 0.8726, 0.8966], ["O", 0.8957, 0.2762, 0.5713], ["O", 0.2139, 0.7361, 0.4809], ["Ta", 0.7433, 0.0025, 0.5863], ["O", 0.2828, 0.7529, 0.774], ["Ta", 0.1658, 0.0991, 0.8163], ["Zr", 0.9933, 0.1283, 0.668], ["O", 0.4139, 0.2107, 0.7157], ["O", 0.6684, 0.8473, 0.8908], ["O", 0.0459, 0.5544, 0.4698], ["O", 0.569, 0.4907, 0.6874], ["O", 0.5322, 0.7113, 0.9595], ["O", 0.8844, 0.3798, 0.4462], ["O", 0.6187, 0.6062, 0.4495], ["Ta", 0.73, 0.3106, 0.5884], ["O", 0.956, 0.9303, 0.4692], ["O", 0.1248, 0.627, 0.986], ["O", 0.6357, 0.2513, 0.8301], ["O", 0.7334, 0.5436, 0.7514], ["O", 0.8823, 0.3683, 0.9871], ["O", 0.5844, 0.9587, 0.6195], ["Ta", 0.2237, 0.4, 0.6508], ["O", 0.2961, 0.4632, 0.9667], ["O", 0.5707, 0.7211, 0.7509], ["O", 0.9561, 0.7811, 0.7547], ["O", 0.1954, 0.4434, 0.8622], ["Ta", 0.8431, 0.8395, 0.9161], ["O", 0.2289, 0.0368, 0.867], ["Zr", 0.4366, 0.8515, 0.7707], ["O", 0.6238, 0.5969, 0.879], ["Ta", 0.5424, 0.9448, 0.8645], ["O", 0.209, 0.3509, 0.7078], ["O", 0.8216, 0.4499, 0.6169], ["O", 0.6544, 0.3885, 0.5463], ["Ta", 0.5828, 0.2687, 0.8921], ["O", 0.4225, 0.2909, 0.5485], ["Ta", 0.6804, 0.3658, 0.7896], ["Zr", 0.6402, 0.6308, 0.8106], ["O", 0.0842, 0.5251, 0.6358], ["O", 0.8049, 0.9944, 0.7792], ["O", 0.2654, 0.0426, 0.7688], ["Ta", 0.1172, 0.6969, 0.7726], ["O", 0.6594, 0.1539, 0.5654], ["O", 0.7195, 0.2297, 0.4736], ["O", 0.1904, 0.3478, 0.5877], ["O", 0.5666, 0.093, 0.8921], ["Ta", 0.9816, 0.412, 0.5985], ["Ta", 0.1228, 0.631, 0.5175], ["Ta", 0.1899, 0.6864, 0.6325], ["O", 0.1949, 0.1091, 0.6758], ["Ta", 0.6572, 0.63, 0.7074], ["O", 0.952, 0.4434, 0.8792], ["Ta", 0.8682, 0.8566, 0.516], ["Zr", 0.0621, 0.387, 0.8304], ["O", 0.803, 0.7084, 0.6859], ["O", 0.6322, 0.1207, 0.9872], ["O", 0.5477, 0.4741, 0.7958], ["O", 0.7814, 0.9532, 0.9579], ["O", 0.206, 0.018, 0.9554], ["O", 0.3164, 0.8156, 0.6384]]}, "definitions": "The barrier for holes is the channel's valence edge less the insulator's, and that for electrons is the insulator's conduction edge less the channel's. By our own rule, the glass's valence edge passes over one filled level for every 20 anions, which in oxides usually puts it 0.2 to 0.7 eV under the highest, and with nitrogen can put it further. Its conduction edge passes over up to as many empty levels that are spread over fewer than ten atoms.", "run_times": ["r²SCAN and HSE06 on the channel's crystal in our DFT code (8 atoms): 26 s on 16 vCPUs (Intel Xeon).", "melt, quench and vibrations of the glass with PET-MAD, 6 runs (102 atoms): 1,715 to 2,335 s each on 4 vCPUs (AMD EPYC).", "r²SCAN relaxation of the glass in our DFT code, 6 runs (102 atoms): 155 to 706 s each on 16 vCPUs (AMD EPYC, Intel Xeon).", "levels of the glass in our DFT code, once with HSE06 and twice with dielectric-dependent PBE0, 6 runs (102 atoms): 249 to 494 s each on 16 vCPUs (AMD EPYC, Intel Xeon).", "melt and quench of the insulator on the channel with PET-MAD, 10 runs (206 atoms): 583 to 1,269 s each on 16 vCPUs (AMD EPYC, Intel Xeon).", "r²SCAN relaxation of the stack in our DFT code, 10 runs (206 atoms): 92 to 296 s each on 16 vCPUs (AMD EPYC, Intel Xeon)."]}